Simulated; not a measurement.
{"formula": "Sc5P4S", "space_group": "I4/m", "property": "electric field gradients and quadrupole couplings", "method": {"name": "r²SCAN", "program": "dft", "known_error": "In our tests on 74 crystals, 83 quadrupole couplings of various elements lay typically 10% from the measured ones, and within 25% four times in five, though small ones can be far off."}, "notes": ["The gradients are for atoms at rest. Vzz is the tensor's principal value of largest size. A coupling is the size of eQVzz/h, for the isotope's tabulated quadrupole moment Q (Stone, IAEA, INDC(NDS)-0833, 2021). A site's number counts its element's sites in the structure's order."], "caution": "Some of these results are doubtful; see the notes after them.", "structure": {"cell": {"a": 8.378, "c": 5.292}, "sites": [["Sc", "2a", 0, 0, 0], ["Sc", "8h", 0.1961, 0.3983, 0], ["P", "8h", 0.1008, 0.7013, 0], ["S", "2b", 0, 0, 0.5]], "relaxed_in": "r²SCAN", "starting_structure": "a calculated one from the Alexandria database"}, "values": {"sites": {"Sc1": {"Vzz_1e21_V_per_m2": 2.95, "asymmetry": 0.0, "Vzz_axis": "along c (towards a neighbouring S)", "isotope": "45Sc", "quadrupole_coupling_size_MHz": 15.7, "highest_NQR_line_MHz": 3.36}, "Sc2": {"Vzz_1e21_V_per_m2": 1.42, "asymmetry": 0.04, "Vzz_axis": "at right angles to c (along its bonds to P and S)", "isotope": "45Sc", "quadrupole_coupling_size_MHz": 7.56, "highest_NQR_line_MHz": 1.62}, "P": {"Vzz_1e21_V_per_m2": -0.39, "asymmetry": 0.21}, "S": {"Vzz_1e21_V_per_m2": -0.24, "asymmetry": 0.0, "isotope": "33S", "quadrupole_coupling_size_MHz": 0.4, "highest_NQR_line_MHz": 0.2}}}, "ground_state": {"method": "r²SCAN", "program": "dft", "energy_above_hull_meV_per_atom": 0, "magnetic_order": "none"}, "notes_on_the_results": {"notes": ["At P and S, a coarser mesh of k-points may change the gradient by up to a quarter, or by 0.04 × 10²¹ V/m² where it is small."]}, "run_times": {"this_property": ["r²SCAN single point with electric field gradients, 2 runs (10 atoms): 9 s (1,215 k-points) and 20 s (2,592 k-points) on 16 vCPUs (AMD EPYC)."]}}